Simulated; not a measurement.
{"material": "A free film of polar orthorhombic (Pca2₁) HfO2 with (001) faces, 6 layers of cations thick, at its crystal's own lattice, with 2 × (HCl taken up) on each face of the cell", "series": ["A free film of polar orthorhombic (Pca2₁) HfO2 with (001) faces, 6 layers of cations thick, at its crystal's own lattice, with both faces ended alike. What changes is the ending.", "A free film of HfO2 with faces that come from the fluorite cube's {100}, 6 layers of cations thick, at its crystal's own lattice, with 2 × (HCl taken up) on each face of the cell. What changes is the phase and its face.", "A free film of polar orthorhombic (Pca2₁) HfO2 with (001) faces, 6 layers of cations thick, at its crystal's own lattice, with n × (HCl taken up) on each face of the cell. What changes is the number n.", "A free film of a compound in the phase polar orthorhombic (Pca2₁) with (001) faces, 6 layers of cations thick, at its crystal's own lattice, with 2 × (HCl taken up) on each face of the cell. What changes is the compound."], "method": "Plane-wave PAW DFT in VASP 6.6.1, with static nuclei and a 600 eV cutoff, on a neutral periodic film of Hf12O24Cl4H4 with 14 Å of vacuum and a dipole correction. It was cut from the crystal's r²SCAN+rVV10 structure (indexed on a cell of 5.225, 5.015 and 5.038 Å at 90.0°, 90.0° and 90.0°), with a face of 5.015 × 5.225 Å at 90.0°. Energies are on a 2×2 k-mesh that is shifted off Γ. Levels are on a 2×2 one with Γ, which can miss a band's edge, and so are HSE06's energies, as differences from r²SCAN+rVV10's. One-shot HSE06 is HSE06's energy and levels on r²SCAN+rVV10's orbitals, without self-consistency. There is no vibrational energy, substrate or electrode. The learned potential PET-MAD, with an electrostatic term of ours, relaxed 1075 arrangements of a face on 1 cut of the crystal, with the inside held, and then 66 whole films. It also relaxed 1 start made from the forms that like films take at another thickness or strain, in a smaller cell or in a like compound. This film comes from such a start. With steps from PET-MAD, r²SCAN+rVV10 relaxed 6 structures, and this is the lowest. The others ended +0.21, +0.21, +0.32, +0.32 and +0.50 eV from it. One that only DFT keeps may have little or no barrier against leaving its phase. No larger cell was searched, and no other phase unless this film or a like one fell into it. Every atom was free, with no symmetry. The other functionals' values are single points on that structure and on its crystal's. By our own marks, a film keeps its phase if at most a twentieth of its middle layers' bonds break, as few are new, and as vectors they lie within 0.35 Å of the crystal's on average. A bond that moves by over 1.2 Å counts as broken.", "known_errors": ["We have no measured energy for this sort of ending.", "The crystals' ionisation energies in HSE06, one-shot or self-consistent, against 9 from photoemission on oxides and GaN: 7% off on average (our mark is 10%), and 3 are too large in size; the changes between them are 71% off (mark 50%), and 24 of 27 go the right way. This missed our marks.", "A search with twice the effort, from another seed, found a lower form, by over 0.02 J/m², in 3 of 34 films with an ending or moved ions that keep their phase. The largest gain was 0.09 J/m², or 8% of their mean surface energy.", "The records give the forms so found, but a film with no such start may have missed as much.", "With hydrogen on the faces, the levels depend on which of several nearly tied arrangements is lowest. In 33 of our first 94 watered films with several forms, those within 0.1 eV of each other differed by over 0.5 eV in the vacuum's step, and by up to 1.9 eV, or 30% of an ionisation energy.", "In PBEsol, Quantum ESPRESSO's energies for each area differ from VASP's by 1.1% on average, in 82 of our bare films.", "On average over the 348 of our bare HfO2 films that had both, one-shot HSE06 differs from self-consistent HSE06 by 0.3% in the energy for each area, +0.05 eV (+0.6%) in the ionisation energy and +0.13 eV (+2.5%) in the gap.", "Another code, our DFT code, with its own PAW files, puts the polar, antipolar and tetragonal crystals' r²SCAN+rVV10 energies over the monoclinic's within 2.1 meV per cation of VASP's, and within 3.5%."], "doubts": ["Some of these results are doubtful; see the notes after them."], "thickness_at_the_crystal's_density_nm": 1.51, "r²SCAN+rVV10_phase": "Of the 42 bonds that its middle has as cut, it has broken 13, and it has made 4 new. As vectors they lie 0.81 Å from the crystal's. The coordination there is 6.8. So it has left its phase, as it was cut. Of the compound's crystals that we calculated, each turned and strained to fit, the nearest to its middle is polar orthorhombic (Pca2₁), with the atoms a root-mean-square 0.02 Å off, and the next is rhombohedral (R3), at 0.32 Å. So it may be the same phase turned or shifted.", "energies": {"about": "The film's energy over that of its crystal and the gases, for the area of its two faces, so it's their mean. The cell takes up 4 HCl, as free molecules at 0 K.", "excess_energy_J_per_m2": {"r²SCAN+rVV10": -0.136, "r²SCAN": -0.106, "PBEsol": -0.164, "LDA": -0.447, "one-shot HSE06": -0.026, "HSE06": -0.031}, "the_compound's_usual_phase": "monoclinic (P2₁/c)", "the_film's_energy_over_that_phase's_crystal_and_the_gases_meV_per_cation": {"r²SCAN+rVV10": 7.8, "r²SCAN": 32.9, "PBEsol": 15.4, "LDA": -73.2, "one-shot HSE06": 64.8, "HSE06": 64.0}, "its_own_crystal's_part_of_that_meV_per_cation": {"r²SCAN+rVV10": 44.8, "r²SCAN": 61.7, "PBEsol": 60.0, "LDA": 48.6, "one-shot HSE06": 71.9, "HSE06": 72.4}, "coverage": "7.63 × (HCl taken up) per nm²", "energy_of_the_change_from_the_bare_film_eV": {"for": "each (HCl taken up)", "r²SCAN+rVV10": -1.657, "r²SCAN": -1.37, "PBEsol": -1.358, "LDA": -1.846, "one-shot HSE06": -1.152, "HSE06": -1.151, "methods_agree_on_the_sign": "yes"}}, "r²SCAN+rVV10_stress": {"about": "The film's stress beyond its crystal's, as the mean of its two faces. It's positive where a face would shrink, and x is along the cell's first axis.", "excess_stress_N_per_m": {"xx": -2.57, "yy": -2.29, "xy": 0.03}}, "r²SCAN+rVV10_polarisation": {"the_crystal's_bound_charge_by_formal_charges": "0.91 e on each face of the cell (56 μC/cm²), positive on the bottom"}, "levels_eV": {"the_top's_vacuum_over_the_bottom's": {"r²SCAN+rVV10": 0.0, "r²SCAN": 0.0, "PBEsol": 0.0, "LDA": 0.0, "HSE06": 0.0}, "about_the_edges": "Against the vacuum beside each face. The film's own edges are its last filled and first empty levels, wherever in the film they lie.", "the_film's_own_edges": {"r²SCAN+rVV10": {"top": {"ionisation_energy": 7.99, "electron_affinity": 3.74}, "bottom": {"ionisation_energy": 7.98, "electron_affinity": 3.73}, "gap": 4.25}, "one-shot HSE06": {"top": {"ionisation_energy": 8.61, "electron_affinity": 3.24}, "bottom": {"ionisation_energy": 8.61, "electron_affinity": 3.24}, "gap": 5.37}, "HSE06": {"top": {"ionisation_energy": 8.57, "electron_affinity": 3.36}, "bottom": {"ionisation_energy": 8.56, "electron_affinity": 3.36}, "gap": 5.21}}}, "r²SCAN+rVV10_structure": {"about": "Coordinations are Hoppe's effective ones, with their weighted bond lengths. An anion's charge is Bader's, with its hydrogens'. A face's anions are those down to 1.2 Å under its outer layer of cations.", "space_group_within_0.05_A": "Pca2_1", "its_cut_leaves_two_like_faces": false, "the_crystal": {"coordination": 6.8, "bond_A": 2.131, "bader_charge_e": 2.66, "anions": ["4 O on 3 cations at 2.10 Å, -1.32 e", "4 O on 4 cations at 2.17 Å, -1.34 e"]}, "layers_of_cations_from_the_top": {"coordination": [6.7, 6.9, 6.8, 6.8, 6.9, 6.7], "bond_A": [2.207, 2.131, 2.13, 2.13, 2.131, 2.207], "bader_charge_e": [2.62, 2.66, 2.66, 2.66, 2.66, 2.62]}, "spacings_between_them_A": [2.307, 2.694, 2.327, 2.694, 2.307], "their_changes_from_the_crystal's_percent": [-8.4, 7.0, -7.6, 7.0, -8.4], "each_face's_anions_and_any_foreign_ones_inside": {"top": ["2 Cl on 1 cation at 2.39 Å, -0.64 e", "2 O on 4 cations at 2.16 Å, -1.33 e", "2 OH on 2 cations at 2.15 Å, -0.67 e"], "bottom": ["2 Cl on 1 cation at 2.39 Å, -0.64 e", "2 O on 4 cations at 2.16 Å, -1.33 e", "2 OH on 2 cations at 2.15 Å, -0.67 e"]}, "cell_A": [[5.015, 0.0, 0.0], [0.0, 5.225, 0.0], [0.0, 0.0, 30.9]], "fractional_positions": {"Cl": "0.3325 0.4370 0.7739; 0.8325 0.0632 0.7739; 0.8324 0.5631 0.2261; 0.3324 0.9370 0.2261", "H": "0.8105 0.5614 0.7539; 0.3104 0.9388 0.7539; 0.3103 0.4388 0.2462; 0.8103 0.0613 0.2461", "O": "0.8447 0.5993 0.7237; 0.3446 0.9008 0.7237; 0.0024 0.2528 0.6694; 0.5024 0.2473 0.6694; 0.5031 0.7457 0.6550; 0.0031 0.7543 0.6550; 0.3813 0.3717 0.5936; 0.8814 0.1284 0.5936; 0.8800 0.6285 0.5688; 0.3800 0.8715 0.5688; 0.4994 0.2370 0.5069; 0.9994 0.2630 0.5069; 0.9994 0.7630 0.4931; 0.4994 0.7370 0.4931; 0.3800 0.3716 0.4312; 0.8800 0.1285 0.4312; 0.8813 0.6284 0.4064; 0.3813 0.8717 0.4064; 0.0030 0.2543 0.3450; 0.5030 0.2457 0.3450; 0.5023 0.7473 0.3306; 0.0023 0.7527 0.3306; 0.3445 0.4008 0.2763; 0.8445 0.0992 0.2763", "Hf": "0.2469 0.5315 0.6995; 0.7469 0.9686 0.6995; 0.2515 0.0330 0.6248; 0.7515 0.4670 0.6248; 0.7492 0.9668 0.5377; 0.2492 0.5332 0.5377; 0.2492 0.0332 0.4624; 0.7492 0.4668 0.4623; 0.2514 0.5330 0.3752; 0.7514 0.9670 0.3752; 0.7468 0.4686 0.3005; 0.2468 0.0314 0.3005"}}, "notes_on_the_results": {"doubts": ["This film has left the phase that it was cut from, so its values are those of the lowest form that was found, and its energy for each area isn't that phase's surface energy. ", "The bare film leaves this phase, so the energy of the change from it includes that, and is only rough. "]}, "run_times": ["a crystal's r²SCAN+rVV10 relaxation in VASP, with steps from PET-MAD, 6 runs (12 atoms): 264 to 519 s each on 8 vCPUs (AMD EPYC).", "a search of the faces with the learned potential PET-MAD, 5 runs (36 to 44 atoms): 302 to 597 s each on 16 vCPUs (AMD EPYC, Intel Xeon).", "a film's r²SCAN+rVV10 relaxation in VASP, with steps from PET-MAD, 17 runs (36 to 44 atoms): 421 to 2,202 s each on 16 vCPUs (AMD EPYC, Intel Xeon).", "relaxations with the learned potential PET-MAD, 3 runs (36 to 44 atoms): 40 to 85 s each on 8 vCPUs (AMD EPYC, Intel Xeon).", "a film's single points in VASP, in r²SCAN+rVV10, r²SCAN, PBEsol and the LDA, with Bader's charges by critic2, 2 runs (36 to 44 atoms): 592 to 779 s each on 16 vCPUs (AMD EPYC).", "a film's one-shot HSE06 single point in VASP, after one in r²SCAN+rVV10, 2 runs (36 to 44 atoms): 302 to 424 s each on 16 vCPUs (AMD EPYC).", "a film's HSE06 single point in VASP, after one in r²SCAN+rVV10, 2 runs (36 to 44 atoms): 1,267 to 2,710 s each on 32 vCPUs (AMD EPYC, Intel Xeon).", "a crystal's single points in VASP, in r²SCAN+rVV10, r²SCAN, PBEsol and the LDA, with Bader's charges by critic2, 2 runs (12 atoms): 144 to 257 s each on 8 vCPUs (AMD EPYC).", "a crystal's one-shot HSE06 single point in VASP, after one in r²SCAN+rVV10, 3 runs (12 atoms): 109 to 135 s each on 8 vCPUs (AMD EPYC).", "a crystal's HSE06 single point in VASP, after one in r²SCAN+rVV10 (12 atoms): 427 s on 16 vCPUs (AMD EPYC).", "a crystal's HSE06 single point in VASP, after one in r²SCAN+rVV10, 2 runs (12 atoms): 583 to 599 s each on 32 vCPUs (AMD EPYC).", "a crystal's r²SCAN+rVV10 relaxation in VASP, with steps from PET-MAD, 3 runs (12 to 24 atoms): 415 to 482 s each on 16 vCPUs (AMD EPYC).", "a crystal's single points in VASP, in r²SCAN+rVV10, r²SCAN, PBEsol and the LDA, with Bader's charges by critic2 (12 atoms): 176 s on 16 vCPUs (AMD EPYC).", "a film's relaxation in VASP, with steps from PET-MAD, with no result: 3,354 s on 16 vCPUs (Intel Xeon).", "a molecule's r²SCAN+rVV10 relaxation in VASP, and its single points in the other functionals (2 atoms): 239 s on 16 vCPUs (AMD EPYC)."]}